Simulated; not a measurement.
{"formula": "C7H16AgB11N4", "space_group": "P-1", "property": "orbital make-up of the electronic states", "method": {"name": "r²SCAN+rVV10, with Löwdin's projections of the states", "program": "our DFT code", "known_error": "In our tests on 61 crystals, our DFT code and VASP agreed within 0.05 eV on a centre and 1 point on a share nine times in ten, but another choice of orbitals often changes a share by 10 to 60% of itself, and typically moves a centre by 0.1 eV, or by 0.3 for an early metal's d and 0.7 for a metal's p."}, "notes": ["Our DFT code projects the states on free atoms' orbitals, made orthogonal by Löwdin's method, and our own script averages over energy, so counts and shares are approximate.", "A shell's centre is the mean energy of the middle 80% of its filled states, over all its element's atoms, and its marks are the means around their 10% and 90% points. Its count includes its share of the bonds, so a formally empty shell has one too.", "What a shell has below the lowest energy that is counted, as in the 2s bands of N, O and F, is left out, so its count can be short.", "Energies are from the valence-band top, and states are counted down to −12 eV. A shell may have gaps between its marks, so its centre is a mean and needn't be a level. Weight in a distant band can pull a mark far out, and the centre too.", "The shares of the highest filled and the lowest empty state are means over any states that are degenerate with them. Those within 0.3 eV can differ, since a flatter band nearby can outweigh that state.", "The rest of the states lies in shells that aren't named, such as most elements' outer s, or in no orbital, as between the atoms. Most metals' empty p shells aren't projected on, so their neighbours' counts and shares take in part of that weight.", "The remaining notes are on the crystal's structure and ground state.", "In a crystal of molecules, the gap in r²SCAN+rVV10 was typically 35 to 45% narrower than by G₀W₀ in our tests."], "structure": {"cell": {"a": 9.62, "b": 9.866, "c": 10.141, "alpha": 74.55, "beta": 64.91, "gamma": 62.69}, "sites": [["Ag", "2i", 0.2176, 0.3402, 0.2881], ["B", "2i", 0.007, 0.2018, 0.1704], ["B", "2i", 0.0489, 0.8129, 0.6359], ["B", "2i", 0.0817, 0.6315, 0.7383], ["B", "2i", 0.0939, 0.9216, 0.7151], ["B", "2i", 0.1448, 0.6274, 0.8813], ["B", "2i", 0.1533, 0.808, 0.8662], ["B", "2i", 0.2359, 0.6521, 0.5693], ["B", "2i", 0.2437, 0.8311, 0.5549], ["B", "2i", 0.2947, 0.5382, 0.7198], ["B", "2i", 0.3077, 0.8279, 0.6963], ["B", "2i", 0.3388, 0.6465, 0.7987], ["C", "2i", 0.1858, 0.207, 0.783], ["C", "2i", 0.2037, 0.2467, 0.6296], ["C", "2i", 0.2459, 0.6873, 0.1966], ["C", "2i", 0.3327, 0.7874, 0.1605], ["C", "2i", 0.3467, 0.124, 0.8025], ["C", "2i", 0.3778, 0.6674, 0.6159], ["C", "2i", 0.485, 0.7446, 0.0335], ["N", "2i", 0.1761, 0.608, 0.2301], ["N", "2i", 0.2156, 0.2788, 0.5089], ["N", "2i", 0.3962, 0.2866, 0.0685], ["N", "2i", 0.4732, 0.0586, 0.8194], ["H", "2i", -0.0075, 0.4454, 0.2472], ["H", "2i", 0.0254, 0.0577, 0.7099], ["H", "2i", 0.0512, 0.1292, 0.4232], ["H", "2i", 0.1139, 0.5519, 0.9943], ["H", "2i", 0.1267, 0.8649, 0.9695], ["H", "2i", 0.1119, 0.1367, 0.8325], ["H", "2i", 0.1153, 0.3118, 0.8399], ["H", "2i", 0.1503, 0.154, 0.092], ["H", "2i", 0.2808, 0.593, 0.4625], ["H", "2i", 0.2502, 0.9066, 0.1406], ["H", "2i", 0.2954, 0.893, 0.4388], ["H", "2i", 0.3792, 0.4049, 0.7108], ["H", "2i", 0.3622, 0.784, 0.2549], ["H", "2i", 0.4014, 0.8861, 0.6715], ["H", "2i", 0.4526, 0.5849, 0.8416], ["H", "2i", 0.5071, 0.6233, 0.5446]], "relaxed_in": "r²SCAN+rVV10", "starting_structure": "a measured one from the Crystallography Open Database"}, "values": {"filled_shells": {"Ag 4d": {"electrons_per_atom": 9.8, "centre_eV": -0.99, "lower_mark_eV": -3.6, "upper_mark_eV": -0.1}, "B 2p": {"electrons_per_atom": 2.3, "centre_eV": -2.78, "lower_mark_eV": -8.1, "upper_mark_eV": -0.7}, "C 2p": {"electrons_per_atom": 2.6, "centre_eV": -5.29, "lower_mark_eV": -8.9, "upper_mark_eV": -2.1}, "N 2p": {"electrons_per_atom": 3.5, "centre_eV": -3.41, "lower_mark_eV": -5.5, "upper_mark_eV": -2.0}, "H 1s": {"electrons_per_atom": 0.8, "centre_eV": -3.51, "lower_mark_eV": -7.2, "upper_mark_eV": -0.8}}, "shares_within_0.3_eV_of_the_valence_band_top_percent": {"Ag 4d": 62, "B 2p": 14, "H 1s": 8, "N 2p": 6, "C 2p": 3, "the rest": 8}, "shares_within_0.3_eV_of_the_conduction_band_bottom_percent": {"C 2p": 41, "N 2p": 38, "H 1s": 6, "B 2p": 2, "Ag 4d": 1, "the rest": 13}, "shares_of_the_highest_filled_state_percent": {"Ag 4d": 70, "N 2p": 9, "B 2p": 5, "C 2p": 4, "H 1s": 1, "the rest": 11}, "shares_of_the_lowest_empty_state_percent": {"C 2p": 41, "N 2p": 38, "H 1s": 5, "B 2p": 1, "Ag 4d": 1, "the rest": 14}}, "ground_state": {"method": "r²SCAN+rVV10", "program": "our DFT code", "energy_above_hull_meV_per_atom": 442, "magnetic_order": "none"}, "notes_on_the_results": {"notes": ["The remaining notes are on the crystal's structure and ground state.", "Its volume ends 6% smaller than in the measured structure from which it began. The calculation leaves out thermal and zero-point expansion."]}, "run_times": {"this_property": ["Our DFT code, r²SCAN+rVV10 single point with density of states (78 atoms, 36 k-points, 294-point k-mesh for the density of states): 4.8 min on 16 vCPUs (Intel Xeon)."]}}